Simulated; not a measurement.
{"formula": "NbVWRu", "space_group": "F-43m", "property": "orbital make-up of the electronic states", "method": {"name": "r²SCAN, with Löwdin's projections of the states", "program": "our DFT code", "known_error": "In our tests on 61 crystals, our DFT code and VASP agreed within 0.05 eV on a centre and 1 point on a share nine times in ten, but another choice of orbitals often changes a share by 10 to 60% of itself, and typically moves a centre by 0.1 eV, or by 0.3 for an early metal's d and 0.7 for a metal's p."}, "notes": ["Our DFT code projects the states on free atoms' orbitals, made orthogonal by Löwdin's method, and our own script averages over energy, so counts and shares are approximate.", "A shell's centre is the mean energy of the middle 80% of its filled states, over all its element's atoms, and its marks are the means around their 10% and 90% points. Its count includes its share of the bonds, so a formally empty shell has one too.", "Energies are from the Fermi level, and states are counted down to −12 eV, or −17 for Nb 4d, V 3d and W 5d. A shell may have gaps between its marks, so its centre is a mean and needn't be a level. Weight in a distant band can pull a mark far out, and the centre too.", "Densities of states are of both spins, and are converged to about 5%, except beside narrow peaks and in dips. Those at the Fermi level are averaged over about 0.1 eV, so beside a steep edge they take in its tail.", "The rest of the states lies in shells that aren't named, such as most elements' outer s, or in no orbital, as between the atoms. Most metals' empty p shells aren't projected on, so their neighbours' counts and shares take in part of that weight.", "These states are calculated without spin–orbit coupling, which would split W 5d."], "structure": {"cell": {"a": 6.227}, "sites": [["Nb", "4a", 0, 0, 0], ["V", "4b", 0.5, 0.5, 0.5], ["W", "4c", 0.25, 0.25, 0.25], ["Ru", "4d", 0.75, 0.75, 0.75]], "relaxed_in": "r²SCAN", "starting_structure": "a calculated one from the Alexandria database"}, "values": {"filled_shells": {"Nb 4d": {"electrons_per_atom": 4.2, "centre_eV": -3.18, "lower_mark_eV": -5.1, "upper_mark_eV": -1.3}, "V 3d": {"electrons_per_atom": 3.8, "centre_eV": -2.35, "lower_mark_eV": -4.4, "upper_mark_eV": -0.9}, "W 5d": {"electrons_per_atom": 5.1, "centre_eV": -2.58, "lower_mark_eV": -4.7, "upper_mark_eV": -0.9}, "Ru 4d": {"electrons_per_atom": 7.2, "centre_eV": -3.37, "lower_mark_eV": -4.9, "upper_mark_eV": -1.4}}, "states_at_the_fermi_level_per_eV_per_atom": 0.38, "mean_states_per_eV_per_atom_in_ranges_from_the_fermi_level": {"−1.5 to 0 eV": 0.65, "−0.3 to 0 eV": 0.19, "0 to 0.3 eV": 0.81, "0 to 1.5 eV": 1.26}, "shares_at_the_fermi_level_percent": {"V 3d": 35, "Ru 4d": 20, "Nb 4d": 19, "W 5d": 12, "the rest": 13}, "states_at_the_fermi_level_per_eV_per_atom_of_its_element": {"Nb 4d": 0.29, "V 3d": 0.54, "W 5d": 0.19, "Ru 4d": 0.31}}, "ground_state": {"method": "r²SCAN", "program": "our DFT code", "energy_above_hull_meV_per_atom": 74, "magnetic_order": "none"}, "notes_on_the_results": {"notes": ["Within 1.5 eV of the Fermi level the density of states, per eV and atom and averaged over about 0.1 eV, is highest (2.48) at +0.80 eV. It stays above half of that from +0.48 to +1.03 eV. Within 1.5 eV of the Fermi level it is lowest (0.16) at −0.20 eV.", "The remaining notes are on the crystal's structure and ground state.", "Spin–orbit coupling takes the ground state's density of states at the Fermi level from 0.38 to 0.29 per eV per atom."]}, "run_times": {"this_property": ["Our DFT code, r²SCAN single point with density of states (4 atoms, 10×10×10 k-mesh, 18×18×18 k-mesh for the density of states): 41 s on 4 vCPUs (Intel Xeon)."]}}